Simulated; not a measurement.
{"formula": "AcCoH6", "space_group": "R-3m", "property": "effective masses", "method": {"name": "r²SCAN without spin–orbit coupling or phonons, as the bare bands' conductivity masses, averaged over each edge's carriers at 300 K", "program": "The DFT code and BoltzTraP2 26.3.1"}, "notes": ["A carrier's mass is the harmonic mean over directions.", "The distance to the next band is the least at one k-point, among the states within 0.1 eV of the edge.", "Spin–orbit coupling on its heavy atoms can change the masses markedly.", "Coordinates of k are in the reciprocal axes of the conventional cell.", "The remaining notes are on the crystal's structure and ground state.", "The gap in r²SCAN is typically 20 to 30% too narrow, by our tests."], "caution": "Some of these results are doubtful; see the notes after them.", "values": {"electron_mass_mₑ": 0.69, "electron_masses_by_direction_mₑ": {"in the ab plane": 0.66, "along c": 0.74}, "electron_density_of_states_mass_mₑ": 2.1, "effective_density_of_conduction_states_at_300_K_per_cm3": 7.4e+19, "conduction_bottom_at": "zone-boundary point k = (0, 0.5, 1)", "distance_to_the_next_conduction_band_eV": 3.02, "hole_mass_mₑ": 12, "hole_masses_by_direction_mₑ": {"in the ab plane": 12, "along c": 12}, "hole_density_of_states_mass_mₑ": 33, "effective_density_of_valence_states_at_300_K_per_cm3": 4.7e+21, "valence_top_at": "near k = (0.3, 0.04, 1.26)", "distance_to_the_next_valence_band_eV": 0.06}, "structure": {"cell": {"a": 4.683, "c": 11.706}, "sites": [["Ac", "3a", 0, 0, 0], ["Co", "3b", 0, 0, 0.5], ["H", "18h", 0.1572, 0.8428, 0.4294]], "relaxed_in": "r²SCAN", "starting_structure": "a calculated one from the Alexandria database"}, "ground_state": {"method": "r²SCAN", "program": "dft", "energy_above_hull_meV_per_atom": 0, "magnetic_order": "none"}, "notes_on_the_results": {"notes": ["HSE06 puts the valence top at zone-boundary point k = (0, 0.5, 1), so the holes' masses may differ from these."], "on_the_method": {"known_error": "We have no test on bands as narrow as its holes', whose masses depend strongly on the functional, and whose real carriers often hop as small polarons."}}, "run_times": {"this_property": ["r²SCAN single point with band energies, 6 runs (8 atoms, 5×5×5 k-mesh): from 3 s (bands at 1 k-point) to 12 s (bands at 320 k-points) on 4 vCPUs (AMD EPYC), summing to 48 s.", "BoltzTraP2, band interpolation and Boltzmann transport (8 atoms, 4 bands, 597 irreducible k-points): 12 s on 4 vCPUs (AMD EPYC).", "Together these used 4.0 vCPU-minutes."]}}